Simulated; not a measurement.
{"formula": "Sc2MgPd2", "space_group": "P4/mbm", "property": "optical response and colour of a metal", "method": {"name": "r²SCAN", "program": "dft", "known_error": "In our tests on 21 metals, its reflectance near 633 nm missed the measured one by 4 percentage points in the median, but by 19 to 28 in copper, TiN and AuAl₂, and in an earlier test by 38 in VN."}, "notes": ["The spectrum is that of independent particles, without local fields or spin–orbit coupling. The free electrons' damping isn't calculated, but taken as 0.1 eV. The transitions between bands are smeared by 0.1 eV, and their lifetimes, which would smooth peaks and dips, are left out.", "A reflectance is a flat surface's at normal incidence, and the colour is that of its mirror reflection in daylight. They and ε are means over polarisations. The film is free-standing and has that mean ε, and the sunlight is AM1.5G. The sphere is far smaller than the wavelength, and a value for a range is a mean over photon energy.", "The lowest plasmon is taken as the first energy at which ε₁ rises through zero with an ε₂ under 2, or under 5 if that zero is sharp. The strongest peak of energy loss can lie far higher. Over 8 eV ε₁ often grazes zero, so the plasmon can be many eV wide, and another zero could have counted. Its energy hasn't been tested against measurement."], "values": {"unscreened_plasma_energy_of_free_electrons_eV": 3.93, "least_unscreened_plasma_energy_over_polarisations_eV": 2.63, "polarisation_of_plasmon_and_onset": "across c", "lowest_plasmon_eV": 11.66, "interband_onset_eV": null, "reflectance_percent": {"450 nm": 45, "550 nm": 54, "633 nm": 58, "650 nm": 59}, "permittivity_at_633_nm": {"ε1": -6.3, "ε2": 12}, "interband_ε2": {"0.5 eV": 86, "0.75 eV": 61, "1 eV": 35, "1.25 eV": 23, "1.5 eV": 18, "2 eV": 12, "3 eV": 9.5, "5 eV": 7.7}, "plasmonic_quality_−ε1/ε2_at_633_nm": 0.51, "colour_CIELAB": {"L*": 78, "a*": 1, "b*": 8, "C*": 8}, "sunlight_absorbed_by_an_opaque_piece_percent": 37, "daylight_through_a_10_nm_film_percent": 36, "width_of_hyperbolic_range_eV": 0.0, "absorption_of_a_small_sphere_in_water_um2_per_um3": {"400 to 700 nm": 24, "700 to 1350 nm": 5.7}, "mean_interband_ε2_from_800_to_2500_nm": 41}, "structure": {"cell": {"a": 7.503, "c": 3.401}, "sites": [["Sc", "4g", 0.162, 0.662, 0], ["Mg", "2b", 0, 0, 0.5], ["Pd", "4h", 0.3643, 0.8643, 0.5]], "relaxed_in": "r²SCAN", "starting_structure": "a calculated one, made by putting other elements into a structure from the Materials Project or the Crystallography Open Database and relaxing it with the learned potential PET-OMat"}, "ground_state": {"method": "r²SCAN", "program": "dft", "energy_above_hull_meV_per_atom": 0, "magnetic_order": "none"}, "notes_on_the_results": {"notes": ["The free electrons' plasma energy is 3.93 eV (4.4 across c and 2.6 along c). The plasmon is given for light polarised across c, where the crystal conducts best. That polarisation's ε₁ first rises through zero at 3.46 eV, but with an ε₂ of 7.0 that is too damped to count as a plasmon. The lowest zero that is sharp, or has little loss, is the plasmon at 11.66 eV.", "Up to 8 eV, the mean ε₂ of the transitions between bands has a local peak of 9.3 at 4.2 eV. For light polarised across c, the ε₂ of the transitions between bands is already over 1 at 0.3 eV, the lowest energy that is looked at, so no onset is given. A clear window, in which it stays under 1 just above the plasmon, is looked for only where the plasmon lies under 5 eV.", "At 633 nm, by axis, ε is −3.7 + 13i across c and −12 + 12i along c. Depending on the polarisation, it reflects 53% across c and 69% along c, a contrast of 16 points.", "The absorption of a small sphere of it in water has no strong, clear peak between 0.5 and 5 eV, but rises to 64 μm² per μm³ by 5 eV. The sphere's plasmon needs ε₁ near −3.5 and a small ε₂.", "From 3.47 eV to 4.45 eV, ε₁ is negative for one polarisation and positive for another. But to count as hyperbolic it has to be larger in size than ε₂ in both, and no such range is 0.05 eV wide. Within that stretch it comes nearest at 3.68 eV, where ε is 1.0 + 7.4i across c and −1.0 + 8.9i along c."]}, "run_times": {"this_property": ["r²SCAN single point with independent-particle optics (10 atoms, 288 k-points, 144-point k-mesh for the optics, 166 bands, k·p interpolation between the k-points): 89 s on 4 vCPUs (AMD EPYC)."]}}